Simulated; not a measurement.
{"formula": "MnHf3Te8", "space_group": "R-3m", "property": "Bader charges", "method": {"name": "r²SCAN+rVV10, with Bader's analysis of the density", "program": "our DFT code", "known_error": "In our tests on over 100 crystals, our DFT code's and VASP's mean charges of an element differed by 0.01 e in the median, and by about 0.3 e at most, in perchlorates, where our DFT code's match a calculation with all the electrons."}, "notes": ["Sites are numbered by element in the order of the structure's list, and are given only where an element's atoms differ by 0.05 e or more.", "A Bader charge is not an oxidation state: in a salt it's usually smaller, and in an alloy it also counts how the atoms share the space.", "Our own script averages the atoms' charges, and gives any maximum of the density on a bond between two like atoms of a non-metal or metalloid to those atoms.", "Electrons between the atoms, as in an electride, count as an atom's unless the density has a maximum there.", "The values leave out spin–orbit coupling.", "The remaining notes are on the crystal's structure and ground state.", "r²SCAN+rVV10 can give a metal moments that are too large, or that the real one lacks, and can choose the wrong order."], "values": {"mean_charges_e": {"Mn": 0.92, "Hf": 1.81, "Te": -0.79}, "charges_of_unlike_sites_e": {"Te1": -0.87, "Te2": -0.77}, "mean_basin_volumes_Å3": {"Mn": 12.9, "Hf": 14.7, "Te": 38.9}}, "structure": {"cell": {"a": 7.857, "c": 20.676}, "sites": [["Mn", "3a", 0, 0, 0], ["Hf", "9e", 0.5, 0, 0], ["Te", "6c", 0, 0, 0.2481], ["Te", "18h", 0.1627, 0.8373, 0.0833]], "relaxed_in": "r²SCAN+rVV10", "starting_structure": "a calculated one from the Alexandria database"}, "ground_state": {"method": "r²SCAN+rVV10", "program": "our DFT code", "energy_above_hull_meV_per_atom": 39, "magnetic_order": "ferromagnetic"}, "notes_on_the_results": {"notes": ["The remaining notes are on the crystal's structure and ground state.", "The crystal's relaxation began in space group C2/m with 12 atoms in the primitive cell, and ended within 0.03 Å of the higher symmetry of space group R-3m."]}, "run_times": {"this_property": ["Our DFT code, r²SCAN+rVV10 single point with Bader charges (12 atoms, 320 k-points, spin-polarised): 7.3 min on 16 vCPUs (Intel Xeon)."]}}